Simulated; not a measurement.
{"formula": "Si", "crystal": "Si", "space_group": "Fd-3m", "property": "how much a point defect lowers the lattice thermal conductivity", "of": {"defect": "Rh on Si's site", "site": "8a (0.125, 0.125, 0.125)", "charge": 0, "unpaired_electrons": 1, "guest's_distance_from_that_site_in_r²SCAN_Å": 0.11, "masses_amu": {"Rh": 102.9, "Si": 28.1}, "1e20_per_cm3_as_percent_of_the_atoms": 0.2}, "series": ["Defects on Si's site in Si, at a charge of 0, as scatterers of heat", "Rh on Si's site in Si, at each charge, as a scatterer of heat", "Rh on Si's site in different crystals, at a charge of 0, as a scatterer of heat"], "method": {"programs": "VASP 6.6.1 for the forces, phono3py 4.13 for three-phonon scattering and the Boltzmann equation, FourPhonon 1.3 for four-phonon scattering, and our own scripts for the sum over the three lowest branches, isotope scattering (by Tamura's formula), relaxations, force constants and T-matrix", "steps": ["The defect's spin and starting structure were taken from a separate search of ours in VASP, among several structures. By that search's energies in r²SCAN, set against HSE06's band edges, this is its stable charge for Fermi levels from 0.62 to 1.09 eV above the valence-band top, in a gap of 1.14 eV.", "It was relaxed in r²SCAN in supercells of 64 and 216 sites, and from r²SCAN's structure in HSE06 and in PBEsol in 64, each at that method's own lattice constants, with its spin held. Since one k-point can distort a defect in the small supercell, r²SCAN relaxed it there with 4 symmetric ones, and the force that one alone then leaves was taken out of the other two methods' relaxations. Its distances and stretching constants are given for the large supercell in r²SCAN, and for the small one in the other two. ", "In each of those, force constants were calculated for the guest and its first neighbours, and for any far-moved or spin-bearing atoms and their neighbours, by moves of ±0.02 Å, with symmetry used for equivalent atoms. In r²SCAN's small supercell that was done for the nearest 17 atoms, out to about the second neighbours, and every method takes the outer ones' part from there. HSE06 and PBEsol take the change from the small supercell to the large one from r²SCAN. Further out, to about 11 Å, the change in the force constants comes from the defect's strain and the pure crystal's third-order constants.", "Each phonon's rate of scattering is the T-matrix's, which holds to all orders for one defect in an endless crystal (after Mingo and others, 2010). It's averaged over the defect's orientations, multiplied by the concentration, and added to the phonon's other rates. A rate that is given for a frequency is a weighted mean over the phonons within about 12% of it, each scaled to it as the fourth power (or within about 20% and as the square, for the pure crystal's). So near a sharp resonance it can be far from the rate at that very frequency. Mass and bonds interfere, so their separate parts don't add up to the whole. A resonance here is a frequency at which one scattering channel's phase shift rises through an odd multiple of π/2, where that channel scatters as strongly as it can. It may be sharp or very broad, and is counted only if the shift goes on by at least 0.1π before it falls back. The shifts are found with the crystal's spectrum smoothed over about 0.2% of its highest frequency, so a resonance that needs a sharper feature of that spectrum, such as a flat band's edge, isn't counted. In 200 tests on coarser grids of frequencies and wavevectors, 96% gave the same result within 3%. In the others the lowest resonance moved by up to 60%, or was found on only one grid.", "The pure crystal was relaxed in each method, at 0 K and with no thermal expansion. HSE06's was relaxed in r²SCAN with the hybrid's change in the forces and stress added, as found in a supercell of 64 atoms.", "Its harmonic force constants come from moving each atom by ±0.02 Å, in r²SCAN in a supercell of 216 atoms. HSE06's and PBEsol's are those, plus the method's own difference from r²SCAN in 64 atoms. Each supercell has one k-point, away from Γ, and a cutoff of 420 eV.", "Its third- and fourth-order constants were fitted to the forces in small, randomly shaken supercells, in r²SCAN and in PBEsol. HSE06 has no fit of its own. It takes r²SCAN's, with the third order multiplied by 1.02, the ratio of the two methods' cubic forces in one shaken supercell.", "The conductivity is the lattice's alone, with three-phonon, four-phonon and natural isotope scattering, and is a mean over directions unless one is named. Relaxation times were summed over a mesh of 29,791 wavevectors, except in the three lowest branches, which our own script summed over 6,000 distinct ones that crowd towards Γ. There the three- and four-phonon rates are interpolated, with the three-phonon ones near Γ calculated on meshes two and four times as fine. For longer waves than were calculated, both are taken to fall as the square of the frequency. What the full solution of the Boltzmann equation adds to the relaxation times' result was taken from a mesh of 9,261 wavevectors, and the tunnelling between branches was added."], "known_error": "This method missed our pass mark against measurements at 300 K. For 11 impurities that give few free carriers, r²SCAN's added thermal resistivity is typically off by a factor of 1.6, either way, where the mark was 1.5. The worst three are off by 2.5 to 3, and the conductivity itself typically by 22%. Of 21 pairs of their samples that differ clearly, 15 are in the right order. A twelfth impurity gave no result. The change in the force constants is cut off beyond the nearest atoms, in every method alike. Against r²SCAN's own forces for a frozen sound wave, on ten dopants, that put the bonds' part of the scattering off by about 10% in the middle of the acoustic band, and by a typical factor of 1.5 (2.7 at worst) at the lowest frequencies tested, either way. Against published calculations of 12 defects, r²SCAN's added resistivity is within 40% for nine. For three shallow dopants it's about two to four times smaller than theirs, which we haven't explained."}, "results": {"r²SCAN": {"mean_conductivity_at_300_K_W_per_m_K": {"pure": 159, "1e17 per cm³": 156, "1e18 per cm³": 143, "1e19 per cm³": 104, "1e20 per cm³": 45.1, "1e21 per cm³": 11.6}, "defects_per_cm3_that_lower_it_by": {"a tenth": 1e+18, "half": 2.7e+19}, "with_1e20_defects_per_cm3": {"fall_at_300_K_percent": 72, "added_thermal_resistivity_at_300_K_m_K_per_kW": 16, "conductivity_at_300_K_with_part_of_the_scattering_W_per_m_K": {"the change of mass alone": 78.6, "the change of the bonds alone": 56.8}, "other_conductivities_W_per_m_K": {"at 200 K": {"pure": 285, "with_defects": 57.1}, "at 400 K": {"pure": 110, "with_defects": 38.2}, "at 600 K": {"pure": 67.1, "with_defects": 29.4}, "with boundaries that limit free paths to 20 nm, at 300 K": {"pure": 17.9, "with_defects": 12.5}, "with boundaries that limit free paths to 100 nm, at 300 K": {"pure": 46.2, "with_defects": 22.0}, "with boundaries that limit free paths to 1000 nm, at 300 K": {"pure": 95.0, "with_defects": 29.7}}, "below_which_half_of_the_heat_is_carried_by_relaxation_times_at_300_K": {"frequency_THz": {"pure": 3.1}, "free_path_nm": {"pure": 370}}, "mean_scattering_rates_of_phonons_at_300_K_per_ns": {"1 THz": {"by_the_defects": 3.2, "by_their_mass_alone": 0.22, "by_their_bonds_alone": 2.3, "in_the_pure_crystal": 0.95}, "1.5 THz": {"by_the_defects": 69, "by_their_mass_alone": 1.4, "by_their_bonds_alone": 25, "in_the_pure_crystal": 2.5}, "2 THz": {"by_the_defects": 500, "by_their_mass_alone": 7.0, "by_their_bonds_alone": 380, "in_the_pure_crystal": 5.5}, "3 THz": {"by_the_defects": 200, "by_their_mass_alone": 210, "by_their_bonds_alone": 94, "in_the_pure_crystal": 14}, "4 THz": {"by_the_defects": 130, "by_their_mass_alone": 93, "by_their_bonds_alone": 100, "in_the_pure_crystal": 41}, "6 THz": {"by_the_defects": 110, "by_their_mass_alone": 55, "by_their_bonds_alone": 98, "in_the_pure_crystal": 53}}}, "lowest_resonance": {"frequency_THz": 1.9}, "the_guest's_neighbours": [{"to": "3 Si", "distance_Å": 2.31, "stretching_constant_eV_per_Å2": 8.9}, {"to": "1 Si", "distance_Å": 2.34, "stretching_constant_eV_per_Å2": 8.3}], "Si's_neighbours_in_the_pure_crystal": [{"to": "4 Si", "distance_Å": 2.36, "stretching_constant_eV_per_Å2": 7.8}], "principal_stiffnesses_against_moving_that_atom_alone_eV_per_Å2": {"Rh": [13.5, 13.5, 16.4], "Si in the pure crystal": [13.8, 13.8, 13.8]}}, "HSE06": {"no_result": "By the symmetry of its structure in HSE06, some of the guest's principal stiffnesses should be equal, but they came out 22% apart. So the force constants that HSE06 takes from r²SCAN don't fit that structure, and no values are given."}, "PBEsol": {"mean_conductivity_at_300_K_W_per_m_K": {"pure": 127, "1e17 per cm³": 126, "1e18 per cm³": 116, "1e19 per cm³": 86.2, "1e20 per cm³": 41.1, "1e21 per cm³": 11.6}, "defects_per_cm3_that_lower_it_by": {"a tenth": 1.2e+18, "half": 3.2e+19}, "with_1e20_defects_per_cm3": {"fall_at_300_K_percent": 68, "added_thermal_resistivity_at_300_K_m_K_per_kW": 16, "conductivity_at_300_K_with_part_of_the_scattering_W_per_m_K": {"the change of mass alone": 67.2, "the change of the bonds alone": 50.2}, "other_conductivities_W_per_m_K": {"at 200 K": {"pure": 231, "with_defects": 54.0}, "at 400 K": {"pure": 87.3, "with_defects": 33.9}, "at 600 K": {"pure": 52.9, "with_defects": 25.2}, "with boundaries that limit free paths to 20 nm, at 300 K": {"pure": 15.3, "with_defects": 10.9}, "with boundaries that limit free paths to 100 nm, at 300 K": {"pure": 36.2, "with_defects": 18.8}, "with boundaries that limit free paths to 1000 nm, at 300 K": {"pure": 73.1, "with_defects": 25.6}}, "below_which_half_of_the_heat_is_carried_by_relaxation_times_at_300_K": {"frequency_THz": {"pure": 2.6}, "free_path_nm": {"pure": 540}}, "mean_scattering_rates_of_phonons_at_300_K_per_ns": {"1 THz": {"by_the_defects": 3.2, "by_their_mass_alone": 0.27, "by_their_bonds_alone": 2.4, "in_the_pure_crystal": 1.1}, "1.5 THz": {"by_the_defects": 83, "by_their_mass_alone": 1.9, "by_their_bonds_alone": 27, "in_the_pure_crystal": 2.8}, "2 THz": {"by_the_defects": 290, "by_their_mass_alone": 11, "by_their_bonds_alone": 400, "in_the_pure_crystal": 6.3}, "3 THz": {"by_the_defects": 160, "by_their_mass_alone": 170, "by_their_bonds_alone": 86, "in_the_pure_crystal": 21}, "4 THz": {"by_the_defects": 100, "by_their_mass_alone": 54, "by_their_bonds_alone": 95, "in_the_pure_crystal": 66}, "6 THz": {"by_the_defects": 100, "by_their_mass_alone": 46, "by_their_bonds_alone": 94, "in_the_pure_crystal": 84}}}, "lowest_resonance": {"frequency_THz": 1.8}, "the_guest's_neighbours": [{"to": "1 Si", "distance_Å": 2.3, "stretching_constant_eV_per_Å2": 9.7}, {"to": "3 Si", "distance_Å": 2.31, "stretching_constant_eV_per_Å2": 8.6}], "Si's_neighbours_in_the_pure_crystal": [{"to": "4 Si", "distance_Å": 2.35, "stretching_constant_eV_per_Å2": 7.7}], "principal_stiffnesses_against_moving_that_atom_alone_eV_per_Å2": {"Rh": [13.6, 13.6, 16.2], "Si in the pure crystal": [13.1, 13.1, 13.1]}}}, "agreement": "At 300 K, 1e20 of these defects per cm³ lower the mean conductivity by 72% in r²SCAN and 68% in PBEsol. So the methods agree closely on the added resistivity, whose largest value is 1.04 times the smallest. Beside that of the Si that it replaces, the guest's mean stiffness is 5% higher in r²SCAN and 10% higher in PBEsol. In r²SCAN and PBEsol the change of the bonds alone scatters more than that of mass. The lowest resonance is at 1.9 THz in r²SCAN and 1.8 THz in PBEsol.", "structure": {"host": {"cell_in_Å": {"r²SCAN": {"a": 5.44}, "HSE06": {"a": 5.432}, "PBEsol": {"a": 5.436}}, "sites_in_r²SCAN": [["Si", "8a", 0.125, 0.125, 0.125]], "origin_choice": 2, "starting_structure": "a measured one from the Crystallography Open Database"}, "the_guest's_place_in_r²SCAN_as_fractions_of_the_cell": [0.114, 0.136, 0.136], "nearby_atoms_in_r²SCAN_in_Å_from_the_guest_with_x_along_a_and_y_in_the_plane_of_a_and_b": [["Rh", 0.0, 0.0, 0.0], ["Si", 1.4, -1.4, 1.2], ["Si", 1.4, 1.2, -1.4], ["Si", -1.2, -1.4, -1.4], ["Si", -1.35, 1.35, 1.35], ["Si", 0.05, 2.68, 2.68], ["Si", -2.68, -0.05, 2.68], ["Si", -2.68, 2.68, -0.05], ["Si", -2.62, -2.75, -0.06], ["Si", 2.75, 2.62, -0.06], ["Si", 0.06, 2.62, -2.75], ["Si", -2.62, -0.06, -2.75], ["Si", 0.06, -2.75, 2.62], ["Si", 2.75, -0.06, 2.62], ["Si", 0.08, -2.79, -2.79], ["Si", 2.79, -0.08, -2.79], ["Si", 2.79, -2.79, -0.08]]}, "notes": {"on all the methods": ["These values are for this defect alone, spread at random, with no clusters or precipitates. The higher concentrations may be far more than the crystal can dissolve.", "Scattering by the defect's spin, or by its hopping between equivalent distortions, is left out.", "Spin–orbit coupling is left out.", "In r²SCAN, the added resistivity at 1e20 per cm³ changes by 2.7% without the finest mesh of wavevectors, by relaxation times, and by 4.7% if the second neighbours' own force constants come from the strain alone.", "The pure crystal's own force constants and scattering rates were calculated once beforehand, in 83 core-hours, which the runs below leave out."]}, "run_times": ["r²SCAN relaxation in VASP, 3 runs (64 to 216 atoms): 445 to 1,686 s each on 32 vCPUs (AMD EPYC, Intel Xeon).", "r²SCAN relaxation in VASP (64 atoms): 89 s on 16 vCPUs (AMD EPYC).", "r²SCAN force constants in VASP (64 atoms): 1,341 s on 16 vCPUs (Intel Xeon).", "the change in the force constants, and the supercell's stability, 4 runs: 1 to 2 s each on 4 vCPUs (AMD EPYC).", "r²SCAN force constants in VASP, 3 runs (216 atoms): 3,110 to 3,455 s each on 32 vCPUs (AMD EPYC, Intel Xeon).", "the T-matrix, and the Boltzmann equation in phono3py, 3 runs: 249 to 346 s each on 16 vCPUs (AMD EPYC, Intel Xeon).", "the scattering's phase shifts, for any resonances, 3 runs: 73 to 102 s each on 16 vCPUs (Intel Xeon).", "HSE06 relaxation in VASP (64 atoms): 401 s on 16 vCPUs (Intel Xeon).", "HSE06 single point, with the orbitals' phases, in VASP (64 atoms): 304 s on 16 vCPUs (Intel Xeon).", "HSE06 force constants in VASP, 3 runs (64 atoms): 818 to 1,240 s each on 16 vCPUs (AMD EPYC, Intel Xeon).", "PBEsol relaxation in VASP (64 atoms): 130 s on 16 vCPUs (AMD EPYC).", "PBEsol force constants in VASP (64 atoms): 378 s on 16 vCPUs (AMD EPYC)."]}